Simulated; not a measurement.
{"formula": "Zr2V3Rh", "space_group": "R-3m", "property": "orbital make-up of the electronic states", "method": {"name": "r²SCAN, with Löwdin's projections of the states", "program": "our DFT code", "known_error": "In our tests on 61 crystals, our DFT code and VASP agreed within 0.05 eV on a centre and 1 point on a share nine times in ten, but another choice of orbitals often changes a share by 10 to 60% of itself, and typically moves a centre by 0.1 eV, or by 0.3 for an early metal's d and 0.7 for a metal's p."}, "notes": ["Our DFT code projects the states on free atoms' orbitals, made orthogonal by Löwdin's method, and our own script averages over energy, so counts and shares are approximate.", "A shell's centre is the mean energy of the middle 80% of its filled states, over all its element's atoms, and its marks are the means around their 10% and 90% points. Its count includes its share of the bonds, so a formally empty shell has one too.", "Energies are from the Fermi level, and states are counted down to −12 eV, or −17 for Zr 4d and V 3d. A shell may have gaps between its marks, so its centre is a mean and needn't be a level. Weight in a distant band can pull a mark far out, and the centre too.", "Densities of states are of both spins, and are converged to about 5%, except beside narrow peaks and in dips. Those at the Fermi level are averaged over about 0.1 eV, so beside a steep edge they take in its tail.", "The rest of the states lies in shells that aren't named, such as most elements' outer s, or in no orbital, as between the atoms. Most metals' empty p shells aren't projected on, so their neighbours' counts and shares take in part of that weight."], "structure": {"cell": {"a": 5.177, "c": 12.784}, "sites": [["Zr", "6c", 0, 0, 0.3748], ["V", "9d", 0.5, 0, 0.5], ["Rh", "3a", 0, 0, 0]], "relaxed_in": "r²SCAN", "starting_structure": "a calculated one from the Alexandria database"}, "values": {"filled_shells": {"Zr 4d": {"electrons_per_atom": 3.1, "centre_eV": -1.58, "lower_mark_eV": -3.8, "upper_mark_eV": -0.4}, "V 3d": {"electrons_per_atom": 3.9, "centre_eV": -1.33, "lower_mark_eV": -3.4, "upper_mark_eV": -0.4}, "Rh 4d": {"electrons_per_atom": 8.2, "centre_eV": -3.46, "lower_mark_eV": -4.2, "upper_mark_eV": -2.1}}, "states_at_the_fermi_level_per_eV_per_atom": 0.48, "mean_states_per_eV_per_atom_in_ranges_from_the_fermi_level": {"−1.5 to 0 eV": 1.44, "−0.3 to 0 eV": 0.93, "0 to 0.3 eV": 0.8, "0 to 1.5 eV": 1.09}, "shares_at_the_fermi_level_percent": {"V 3d": 59, "Zr 4d": 22, "Rh 4d": 6, "the rest": 12}, "states_at_the_fermi_level_per_eV_per_atom_of_its_element": {"Zr 4d": 0.32, "V 3d": 0.58, "Rh 4d": 0.19}}, "ground_state": {"method": "r²SCAN", "program": "our DFT code", "energy_above_hull_meV_per_atom": 0, "magnetic_order": "none"}, "notes_on_the_results": {"notes": ["Within 1.5 eV of the Fermi level the density of states, per eV and atom and averaged over about 0.1 eV, is highest (2.11) at −0.80 eV. It stays above half of that from −1.73 to −0.18 eV, which reaches beyond those 1.5 eV. Within 1.5 eV of the Fermi level it is lowest (0.48) at the Fermi level."]}, "run_times": {"this_property": ["Our DFT code, r²SCAN single point with density of states (6 atoms, 9×9×9 k-mesh, 16×16×16 k-mesh for the density of states): 12 s on 16 vCPUs (AMD EPYC)."]}}